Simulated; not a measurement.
{"material": "amorphous SiO₂/largely crystalline HfO₂ with an oxide layer of 50% Mg and 50% Nb", "family": "dipole layers between amorphous silica and largely crystalline hafnia", "design": {"dopant": "Nb", "codopant": "Mg", "share": 50}, "added_cations_1e14_per_cm2": {"Mg": 3.63, "Nb": 3.63}, "method": "Learned potentials made this structure. NEP89 quenched the two films, and PET-MAD relaxed them, and then, with every mass set to 25 u, melted the middle of the stack at 5000 K, held it at 3200 K for 4.5 ps, cooled it to 1400 K in 9 ps and then to 100 K, and relaxed it. r²SCAN at 500 eV (PAW, Γ point, dipole correction) then relaxed it for up to 12 steps, towards 0.12 eV/Å. Atoms tagged 0 stayed where the potentials put them, and those tagged 2 moved as one body. The undoped stacks' and crystalline oxides' values were calculated beforehand in the DFT code, with the same PAW files. A threshold shift is the vacuum step of a blank, which is the same stack with a layer of HfO₂, less this stack's.", "check_against_measurements": "This method missed its check: for six elements, differences between mean shifts were 0.32 V off, where 0.25 was allowed and predicting no change gives 0.44. That supports a large change's direction, and not its size. The other quantities are unchecked. No measured shift was compared for Nb.", "limits": "There is no silicon channel, gate metal or fixed charge, and the layer was put at the interface by hand. The potentials have no explicit long-range electrostatics. PET-MAD's energies favour large dipoles more than r²SCAN's do, so it probably exaggerates differences between layers. The slab's free faces can set its gap. The melt's height is fixed by an assumed volume for each oxide, which the added thickness mostly repeats.", "note": "This is one small glass. Its step scatters from glass to glass by 0.6 to 1.2 V, depending on the layer, so only the mean of many is a prediction. A state's shares are as the DFT code divides it among the atoms, and another division would give other shares.", "zero_of_the_shifts": "The blank only adds HfO₂ to HfO₂, which should shift nothing, yet its vacuum step lies 0.26 ± 0.05 V from that of the stack with no layer, for an unknown cause. So the zero of these shifts is unsure by about that much, and those from the blank were mostly more negative than the measured ones. This layer's mean shift is negative from the blank and positive from the stack with no layer, so the calculation doesn't show which way it moves a threshold.", "threshold_shift_of_all_cells_V": {"mean": -0.062, "standard_error": 0.082, "cells": 128, "mean_from_the_stack_with_no_layer": 0.203}, "r2SCAN": {"vacuum_step_hafnia_less_silica_eV": -1.786, "slab_gap_eV": 2.723, "highest_filled_state_shares": {"O": 0.93, "Si": 0.03, "Hf": 0.03, "Nb": 0.01, "Mg": 0.0}, "lowest_empty_state_shares": {"O": 0.3, "Si": 0.0, "Hf": 0.03, "Nb": 0.67, "Mg": 0.0}, "threshold_shift_V": 0.106, "largest_force_left_eV_per_angstrom": 1.502, "dopants": {"Mg": {"effective_coordination_number": 3.99, "oxygen_bond_angstrom": 2.031, "share_of_its_oxygens_on_Si": 0.69, "share_of_its_oxygens_on_Hf": 0.23}, "Nb": {"effective_coordination_number": 4.73, "oxygen_bond_angstrom": 1.932, "share_of_its_oxygens_on_Si": 0.33, "share_of_its_oxygens_on_Hf": 0.44}}, "Si_O_Si_bridges": 40, "oxygens_on_one_Si": 16, "O_O_bonds": 0}, "structure_from_the_learned_potentials": {"cell_angstrom": [10.5, 10.5, 29.0], "elements": "O O Si O O Si O Si Si O O O Si O O O O O O O O O O Si O O O O O Si Si O Si Si O O O O Si O O O O Si Si O Si Si Si O O Si Si O Si O O O Si O O O Si O Si O O Si O O O Si O O Hf O O O Hf O Hf O O O O O O Hf O O Hf O O O O O Hf O Hf O Hf O Hf O Hf Hf O Hf Hf Hf O Hf O O Hf O O Hf O Hf O Hf O O O O O O O O Hf Hf O Hf O O O O Hf O Hf O O O O Nb Nb Mg O O O O Mg O O O O O O Mg O O Nb Nb Mg O", "tags": "1011100100000111101111000110011001011110001000101000001011010010000110101212212112111221121111211222112222122221212121221122122111121112222112121111111111111111111111", "positions_angstrom": [[6.418, 6.845, 10.712], [4.267, 9.809, 8.743], [4.651, 1.321, 10.751], [5.112, 5.045, 12.286], [1.71, 10.181, 14.557], [1.011, 0.326, 6.696], [6.202, 9.382, 6.822], [8.89, 5.702, 13.564], [4.406, 6.244, 7.164], [1.91, 1.123, 5.594], [3.037, 5.492, 7.555], [6.726, 3.792, 5.135], [10.164, 8.204, 6.583], [1.061, 6.381, 10.052], [9.999, 6.898, 13.035], [2.073, 0.475, 12.234], [9.194, 2.214, 16.08], [7.624, 4.59, 7.553], [2.376, 9.312, 10.37], [7.676, 8.108, 16.823], [6.164, 1.297, 10.176], [3.297, 1.237, 9.835], [8.337, 10.475, 7.813], [10.288, 6.881, 9.124], [7.386, 8.302, 8.861], [1.82, 3.918, 9.256], [7.799, 8.75, 11.76], [5.408, 3.419, 7.416], [9.9, 5.67, 8.118], [2.986, 9.697, 11.84], [6.187, 6.229, 12.199], [10.489, 1.35, 7.401], [3.357, 1.663, 6.121], [1.331, 4.787, 10.516], [8.288, 2.269, 6.481], [0.182, 4.193, 11.371], [2.679, 5.046, 11.481], [4.014, 4.285, 16.296], [7.692, 7.817, 10.4], [9.252, 4.658, 5.631], [2.946, 2.609, 7.402], [0.332, 9.541, 5.97], [3.264, 3.526, 13.527], [2.288, 4.052, 7.73], [7.985, 3.82, 6.162], [8.599, 2.178, 9.117], [7.432, 2.415, 10.283], [4.647, 9.438, 7.202], [2.836, 10.323, 9.203], [0.233, 6.815, 5.948], [1.908, 10.267, 7.92], [6.268, 4.406, 8.406], [8.918, 1.454, 7.719], [4.84, 5.424, 5.798], [3.859, 4.07, 12.145], [10.433, 8.205, 8.197], [2.914, 8.374, 12.722], [6.618, 3.801, 9.836], [7.622, 9.087, 7.476], [9.134, 7.095, 10.229], [4.16, 0.255, 6.348], [5.475, 5.844, 8.373], [0.902, 0.44, 13.334], [4.175, 7.852, 6.954], [10.364, 5.351, 6.586], [8.543, 8.26, 6.423], [1.026, 4.237, 6.729], [0.266, 2.294, 16.519], [7.642, 5.592, 12.547], [4.233, 2.712, 5.204], [4.544, 10.392, 11.719], [5.255, 3.833, 5.82], [10.239, 8.622, 15.377], [6.64, 0.789, 23.805], [6.771, 2.686, 19.778], [6.643, 4.288, 23.815], [1.388, 0.787, 23.806], [8.236, 6.666, 14.759], [2.684, 9.529, 23.437], [6.642, 0.842, 16.147], [6.835, 6.025, 19.758], [9.41, 2.536, 22.046], [0.361, 9.097, 17.979], [2.523, 0.636, 19.297], [5.015, 9.563, 14.687], [9.081, 7.788, 23.858], [6.688, 6.035, 21.853], [4.182, 7.686, 18.138], [0.422, 4.375, 20.196], [6.685, 9.538, 21.848], [4.324, 4.282, 18.215], [0.139, 0.761, 20.274], [8.258, 2.677, 18.372], [3.047, 5.948, 18.367], [6.689, 2.545, 21.851], [0.968, 0.847, 16.717], [9.537, 4.426, 18.73], [1.436, 6.033, 21.853], [2.687, 2.532, 23.439], [6.64, 7.79, 23.807], [6.668, 9.474, 19.663], [5.808, 2.805, 17.98], [7.936, 9.535, 23.432], [4.156, 9.531, 22.046], [0.022, 0.786, 22.332], [7.937, 2.534, 23.436], [5.393, 7.732, 20.05], [7.937, 6.035, 23.438], [2.685, 6.03, 23.441], [0.022, 7.785, 22.332], [3.83, 7.782, 23.864], [1.513, 6.306, 19.678], [3.835, 4.281, 23.865], [8.137, 5.852, 17.973], [5.271, 7.783, 22.336], [7.952, 7.67, 19.907], [4.159, 6.033, 22.053], [9.137, 7.997, 18.317], [1.388, 7.782, 23.808], [0.025, 4.286, 22.336], [5.508, 4.29, 20.158], [2.567, 4.473, 15.042], [9.081, 0.783, 23.857], [9.408, 9.537, 22.04], [8.094, 4.406, 20.137], [3.829, 0.777, 23.859], [1.439, 2.542, 21.852], [2.509, 6.31, 14.363], [0.09, 6.149, 18.277], [2.694, 8.102, 19.514], [6.936, 6.247, 16.296], [5.276, 4.285, 22.34], [0.294, 2.876, 18.094], [1.326, 9.645, 19.74], [10.285, 9.747, 12.934], [4.161, 2.535, 22.052], [1.435, 9.533, 21.85], [9.084, 4.284, 23.859], [5.27, 0.783, 22.334], [0.19, 7.819, 20.224], [1.495, 2.276, 19.71], [1.392, 4.285, 23.814], [5.985, 0.835, 20.152], [9.409, 6.035, 22.049], [0.166, 1.76, 13.642], [7.388, 2.511, 16.646], [6.254, 9.442, 15.996], [9.678, 3.05, 12.581], [5.645, 7.392, 13.182], [5.274, 7.428, 16.061], [9.554, 4.378, 13.999], [2.815, 8.608, 16.727], [6.154, 9.277, 12.82], [5.503, 9.348, 17.896], [8.072, 2.43, 11.704], [2.987, 3.446, 19.313], [1.108, 3.41, 15.778], [4.392, 2.748, 11.422], [7.023, 4.163, 15.914], [4.022, 7.695, 14.351], [8.302, 9.815, 18.709], [5.607, 6.001, 18.094], [9.18, 8.542, 13.78], [1.271, 9.515, 16.238], [1.664, 6.789, 12.624], [7.579, 9.36, 14.41]]}, "structure_after_r2SCAN": {"cell_angstrom": [10.5, 10.5, 29.0], "elements": "O O Si O O Si O Si Si O O O Si O O O O O O O O O O Si O O O O O Si Si O Si Si O O O O Si O O O O Si Si O Si Si Si O O Si Si O Si O O O Si O O O Si O Si O O Si O O O Si O O Hf O O O Hf O Hf O O O O O O Hf O O Hf O O O O O Hf O Hf O Hf O Hf O Hf Hf O Hf Hf Hf O Hf O O Hf O O Hf O Hf O Hf O O O O O O O O Hf Hf O Hf O O O O Hf O Hf O O O O Nb Nb Mg O O O O Mg O O O O O O Mg O O Nb Nb Mg O", "tags": "1011100100000111101111000110011001011110001000101000001011010010000110101212212112111221121111211222112222122221212121221122122111121112222112121111111111111111111111", "positions_angstrom": [[6.525, 6.805, 10.758], [4.267, 9.809, 8.743], [4.689, 1.376, 10.834], [5.273, 4.958, 12.445], [1.314, 10.851, 14.813], [1.011, 0.326, 6.696], [6.202, 9.382, 6.822], [8.82, 6.227, 13.809], [4.406, 6.244, 7.164], [1.91, 1.123, 5.594], [3.037, 5.492, 7.555], [6.726, 3.792, 5.135], [10.164, 8.204, 6.583], [1.185, 6.524, 9.942], [9.673, 7.499, 13.14], [1.927, 0.769, 12.353], [8.296, 2.873, 16.129], [7.624, 4.59, 7.553], [2.218, 9.624, 10.398], [7.055, 8.599, 16.786], [6.252, 1.308, 10.368], [3.442, 1.363, 9.771], [8.337, 10.475, 7.813], [10.288, 6.881, 9.124], [7.386, 8.302, 8.861], [1.657, 3.958, 9.221], [7.691, 8.92, 11.707], [5.408, 3.419, 7.416], [9.9, 5.67, 8.118], [2.747, 9.954, 11.901], [6.185, 6.261, 12.256], [10.489, 1.35, 7.401], [3.357, 1.663, 6.121], [1.611, 4.981, 10.479], [8.288, 2.269, 6.481], [0.572, 4.775, 11.681], [3.127, 5.008, 11.082], [2.753, 4.738, 16.154], [7.704, 7.86, 10.405], [9.252, 4.658, 5.631], [2.946, 2.609, 7.402], [0.332, 9.541, 5.97], [3.064, 3.792, 13.467], [2.288, 4.052, 7.73], [7.985, 3.82, 6.162], [8.599, 2.178, 9.117], [7.477, 2.476, 10.308], [4.647, 9.438, 7.202], [2.868, 10.452, 9.183], [0.233, 6.815, 5.948], [1.908, 10.267, 7.92], [6.268, 4.406, 8.406], [8.918, 1.454, 7.719], [4.84, 5.424, 5.798], [3.925, 4.112, 12.2], [10.433, 8.205, 8.197], [2.53, 8.615, 12.731], [6.582, 3.793, 9.837], [7.622, 9.087, 7.476], [9.187, 7.172, 10.283], [4.16, 0.255, 6.348], [5.475, 5.844, 8.373], [0.769, 1.054, 13.446], [4.175, 7.852, 6.954], [10.364, 5.351, 6.586], [8.543, 8.26, 6.423], [1.026, 4.237, 6.729], [-0.658, 2.801, 16.688], [7.673, 5.768, 12.771], [4.233, 2.712, 5.204], [4.376, 10.457, 11.743], [5.255, 3.833, 5.82], [9.776, 9.132, 15.265], [5.624, 1.328, 23.872], [5.666, 3.224, 19.791], [5.627, 4.828, 23.882], [0.372, 1.326, 23.873], [8.001, 6.902, 15.03], [1.668, 10.069, 23.504], [5.923, 1.204, 16.201], [5.784, 6.508, 19.775], [8.394, 3.076, 22.113], [-0.487, 9.534, 18.025], [1.563, 1.139, 19.367], [4.597, 9.861, 14.488], [8.065, 8.328, 23.925], [5.672, 6.575, 21.921], [3.183, 8.199, 18.406], [-0.553, 4.886, 20.287], [5.668, 10.078, 21.915], [3.268, 4.837, 17.966], [-0.821, 1.287, 20.35], [7.22, 3.107, 18.446], [2.055, 6.479, 18.508], [5.673, 3.084, 21.919], [-0.158, 1.263, 16.768], [8.515, 4.871, 18.844], [0.42, 6.572, 21.921], [1.67, 3.072, 23.507], [5.624, 8.329, 23.874], [5.734, 9.986, 19.703], [4.817, 3.37, 17.925], [6.92, 10.075, 23.499], [3.14, 10.071, 22.113], [-0.994, 1.326, 22.399], [6.921, 3.074, 23.503], [4.392, 8.279, 20.176], [6.921, 6.575, 23.506], [1.669, 6.57, 23.508], [-0.994, 8.325, 22.4], [2.814, 8.322, 23.931], [0.498, 6.809, 19.763], [2.818, 4.82, 23.933], [7.153, 6.293, 18.078], [4.255, 8.322, 22.403], [6.914, 8.156, 19.935], [3.143, 6.572, 22.12], [8.263, 8.498, 18.463], [0.372, 8.322, 23.876], [-0.991, 4.825, 22.403], [4.463, 4.829, 20.216], [1.529, 4.546, 14.556], [8.065, 1.322, 23.924], [8.392, 10.076, 22.108], [7.058, 4.882, 20.201], [2.813, 1.317, 23.926], [0.423, 3.082, 21.92], [2.024, 6.396, 14.016], [-0.922, 6.619, 18.392], [1.688, 8.595, 19.74], [6.388, 6.653, 16.223], [4.26, 4.824, 22.407], [-0.745, 3.285, 18.275], [0.34, 10.188, 19.812], [9.931, 10.587, 13.029], [3.145, 3.075, 22.12], [0.419, 10.073, 21.917], [8.068, 4.823, 23.927], [4.254, 1.322, 22.401], [-0.847, 8.355, 20.29], [0.576, 2.812, 19.8], [0.376, 4.825, 23.881], [4.979, 1.347, 20.176], [8.393, 6.575, 22.117], [0.354, 2.56, 13.587], [6.446, 2.962, 16.684], [5.588, 9.757, 15.987], [9.657, 3.667, 12.501], [5.434, 7.462, 13.05], [4.844, 7.783, 15.755], [9.798, 5.037, 14.025], [2.048, 9.138, 16.971], [5.815, 9.374, 12.801], [4.724, 9.645, 17.846], [8.221, 2.713, 11.667], [2.013, 3.89, 19.116], [0.36, 3.795, 16.05], [4.461, 2.682, 11.686], [6.133, 4.622, 15.891], [3.63, 7.621, 14.1], [7.42, 10.319, 18.854], [4.585, 6.559, 18.082], [8.81, 9.219, 13.596], [0.535, 10.032, 16.34], [1.156, 7.097, 12.474], [7.174, 9.741, 14.31]]}, "run_times": ["melt and quench of 2 cells with the learned potential PET-MAD, 64 runs (166 atoms): 3,460 to 5,289 s each on 4 vCPUs (AMD EPYC).", "r²SCAN relaxation, 128 runs (166 atoms): 103 to 1,461 s each on 16 vCPUs (AMD EPYC, Intel Xeon).", "HSE06 single point, 4 runs (166 atoms): 423 to 511 s each on 16 vCPUs (AMD EPYC)."]}